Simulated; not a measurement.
{"formula": "Bi3ReO8", "space_group": "I2_13", "property": "refractive index and optical absorption", "method": {"name": "r²SCAN by independent particles, moved to HSE06's gap, without excitons, local fields, phonons or spin–orbit coupling", "program": "dft", "known_error": "In our tests on 54 crystals with direct gaps over 1.2 eV, it missed the refractive index measured below the gap by 3% on average, while Abbe numbers were about a quarter too high, and absorption near the edge was often only half the measured."}, "notes": ["If p, d or f levels of Bi and Re form a band edge, spin–orbit coupling mixes them, which can brighten a weak or forbidden transition, though not one that parity forbids.", "The onsets share the error of HSE06's gap. In our tests on 25 oxides of early transition metals to which it gave 2 to 4 eV, HSE06 missed the measured gap, mostly an edge of absorption, by 0.4 eV on average, and was usually too wide.", "Coordinates of k are in the reciprocal axes of the conventional cell."], "values": {"refractive_index_at_long_wavelengths": 2.18, "electronic_permittivity": 4.75, "refractive_index_at_589_nm": 2.25, "abbe_number": 22, "onset_of_direct_absorption_at_1_per_μm_eV": 3.94, "onset_above_band_gap_eV": 0.08, "onset_of_direct_absorption_at_10_per_μm_eV": 4.13, "direct_absorption_at_589_nm_per_μm": 0, "efficiency_of_an_ideal_solar_cell_0.5_μm_thick_by_direct_absorption_percent": 0.1}, "structure": {"cell": {"a": 11.581}, "sites": [["Bi", "24c", 0.0994, 0.1341, 0.6143], ["Re", "8a", 0.1301, 0.1301, 0.1301], ["O", "8a", 0.2169, 0.2169, 0.2169], ["O", "8a", 0.4703, 0.4703, 0.4703], ["O", "12b", 0.4782, 0, 0.25], ["O", "12b", 0.7181, 0, 0.25], ["O", "24c", 0.0073, 0.3792, 0.1877]], "relaxed_in": "r²SCAN", "starting_structure": "a calculated one from the Materials Project"}, "ground_state": {"method": "r²SCAN", "program": "dft", "energy_above_hull_meV_per_atom": 0, "magnetic_order": "none"}, "notes_on_the_results": {"notes": ["Every transition is moved up by 0.82 eV, which makes the least direct gap 3.90 eV, as in HSE06. The band gap in HSE06 is 3.86 eV, and without phonons nothing is absorbed between the two.", "The transition across r²SCAN's least direct gap, at a point near k = (0.92, 0.04, 0.07), is weak: its Kane energy 2|p|²/m is 0.03 eV, as a mean over polarisations. That is summed over the 3 transitions within about 0.03 eV of the lowest. The first transition at that point whose mean Kane energy is 1 eV or more lies 0.43 eV higher.", "Up to 11 eV, the mean ε₂, smoothed by 0.1 eV, has peaks of 2.2 at 4.4 eV, 8.9 at 6.0 eV and 6.6 at 8.7 eV.", "Spin–orbit coupling, which is left out, narrows the band gap by 0.06 eV, but hardly changes the least direct one.", "The remaining notes are on the crystal's structure and ground state.", "Without spin–orbit coupling, a wide gap in r²SCAN of an oxide of Bi is typically within about 10% of the measured edge of absorption."]}, "run_times": {"this_property": ["HSE06 single point with band energies (48 atoms, 2×2×2 k-mesh, bands at 2 k-points): 40 s on 32 vCPUs (AMD EPYC).", "r²SCAN single point with independent-particle optics (48 atoms, 3×3×3 k-mesh, 394 bands, k·p interpolation between the k-points): 3.6 min on 4 vCPUs (Intel Xeon).", "r²SCAN single point with independent-particle optics (48 atoms, 3×3×3 k-mesh, 1 k-point for the optics, 99 empty bands): 61 s on 16 vCPUs (Intel Xeon).", "Together these used 52 vCPU-minutes."]}}